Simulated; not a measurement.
{"formula": "Sr4As2O", "space_group": "I4/mmm", "property": "band gap", "method": {"name": "HSE06, without phonons or spin–orbit coupling, but for the values that name the coupling", "program": "dft", "known_error": "In our tests on 150 semiconductors to which it gave 1 to 4 eV, HSE06 missed the measured gap by 0.3 eV on average, and was up to about 1 eV too narrow in ionic ones."}, "notes": ["In our tests on 16 gaps under 4 eV, HSE06 with the coupling was 0.2 eV narrower than measured on average, and it can be 1 eV narrower in an ionic crystal.", "Coordinates of k are in the reciprocal axes of the conventional cell."], "structure": {"cell": {"a": 4.827, "c": 16.286}, "sites": [["Sr", "4c", 0, 0.5, 0], ["Sr", "4e", 0, 0, 0.1731], ["As", "4e", 0, 0, 0.3639], ["O", "2a", 0, 0, 0]], "relaxed_in": "r²SCAN+rVV10", "starting_structure": "a calculated one from the Materials Project"}, "values": {"band_gap_eV": 1.83, "gap_type": "indirect", "valence_top_at": "Γ", "conduction_bottom_at": "zone-boundary point k = (0, 0, 1)", "least_direct_gap_eV": 1.9, "least_direct_gap_at": "zone-boundary point k = (0, 0, 1)", "band_gap_with_spin_orbit_eV": 1.75}, "ground_state": {"method": "r²SCAN+rVV10", "program": "dft", "energy_above_hull_meV_per_atom": 0, "band_gap_eV": 1.51, "magnetic_order": "none"}, "notes_on_the_results": {"notes": ["The gap with spin–orbit coupling is HSE06's, less the 0.08 eV that the coupling takes from the gap in r²SCAN on this structure."]}, "run_times": {"this_property": ["HSE06 single point with band energies (7 atoms, 75 k-points, bands at 1 k-point): 17 s on 16 vCPUs (AMD EPYC).", "r²SCAN single point, 2 runs (7 atoms): 6 s (75 k-points) and 8 s (243 k-points) on 4 vCPUs (Intel Xeon).", "r²SCAN single point with band energies, 2 runs (7 atoms, 75 k-points): 2 s (bands at 6 k-points) and 14 s (bands at 39 k-points) on 4 vCPUs.", "r²SCAN+SOC single point with band energies (7 atoms, 75 k-points, with a search for the band edges): 39 s on 16 vCPUs (AMD EPYC).", "Together these used 17 vCPU-minutes.", "Of these, the runs added for a study of the band edges with spin–orbit coupling used 12 vCPU-minutes."]}}